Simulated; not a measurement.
{"formula": "Ag2BeSnS4", "space_group": "I-42m", "property": "large polarons", "method": {"name": "r²SCAN, by Fröhlich's model and Feynman's solution of it, from the band masses, the Born charges and the vibrations at Γ", "program": "dft", "known_error": "In our tests on six simple semiconductors and halides, the electrons' coupling lay within 20% of the value that follows from measurements in five (listed by Devreese, arXiv:cond-mat/0004497) and was half of it in CuCl (whose measured phonon we took from memory), and holes, edges of d or f bands and compounds of Pb, Bi or Po weren't tested."}, "notes": ["Spin–orbit coupling is left out. Where an edge is made of the levels of Sn, other than s levels, it can change that carrier's mass severalfold, and the other values change with the mass.", "Masses are in electron masses, at the polar phonons' energy from each band edge, and α is the Fröhlich coupling. The model leaves out short-range forces, which can trap a carrier whatever its α.", "Here k is in the reciprocal vectors of the cell that is given.", "The remaining notes are on the crystal's structure and ground state.", "r²SCAN puts Cu's and Ag's filled d levels too high, so such a compound's gap is typically 0.6 to 1.1 eV too narrow, and can close."], "caution": "Some of these results are doubtful; see the notes after them.", "values": {"electron_frohlich_coupling": 0.399, "electron_polaron_binding_meV": 15, "electron_polaron_mass_m_e": 0.22, "hole_frohlich_coupling": 0.787, "hole_polaron_binding_meV": 29, "hole_polaron_mass_m_e": 0.95, "mean_longitudinal_polar_phonon_meV": 37}, "structure": {"cell": {"a": 5.25, "c": 12.269}, "sites": [["Ag", "4d", 0, 0.5, 0.25], ["Be", "2a", 0, 0, 0], ["Sn", "2b", 0, 0, 0.5], ["S", "8i", 0.2258, 0.2258, 0.108]], "relaxed_in": "r²SCAN", "starting_structure": "a calculated one, made by putting other elements into a structure from the Materials Project or the Crystallography Open Database and relaxing it with the learned potential PET-OMat"}, "ground_state": {"method": "r²SCAN", "program": "dft", "energy_above_hull_meV_per_atom": 36, "magnetic_order": "none"}, "notes_on_the_results": {"notes": ["ε∞ is 6.65 and ε₀ is 9.49, and 1/ε∞ − 1/ε₀, as a mean over directions, is 0.0447. The longitudinal polar modes that screen most lie between 24 and 60 meV.", "Electrons, at Γ: the conductivity mass is 0.20, and α uses ⟨√m⟩² = 0.21. Summed over the polar modes, α is 0.40, and with a mean phonon of 37 meV the length √(ħ/2mω) is 22.2 Å. The polaron is bound by 14.8 meV, and its mass is 0.22.", "Holes, at Γ: the conductivity mass is 0.82, and α uses ⟨√m⟩² = 0.76, over 2 bands. Summed over the polar modes, α is 0.79, and with a mean phonon of 37 meV the length √(ħ/2mω) is 11.6 Å. The polaron is bound by 29.4 meV, and its mass is 0.95. With the band's anisotropy, the coupling is taken to add to the polaron's mass as α = 0.87 would in a round band. By direction and band, the masses run from about 0.17 to 6.6 or more, so one mass stands for them only roughly. Another valley at the zone-boundary point k = (0.5, 0.5, 0), 0.07 eV further from the gap, is left out.", "With so narrow a calculated gap, ε∞ and a light band's mass can be far off, and the polarons' values with them."]}, "run_times": {"this_property": ["r²SCAN DFPT Γ-point phonons, permittivity and Born charges with their ground state (8 atoms, 243 k-points, further k-points of its own for the field's response): 3.4 min on 4 vCPUs (Intel Xeon 6975P-C).", "r²SCAN single point with band energies, 4 runs (8 atoms, 147 k-points): from 8 s (bands at 4 k-points) to 16 s (bands at 49 k-points) on 4 vCPUs (AMD EPYC), summing to 42 s.", "Together these used 16 vCPU-minutes."]}}